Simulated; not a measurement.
{"material": "Al₀.₆₂₅Ga₀.₃₇₅N/Al₀.₇₅Ga₀.₂₅N on AlN(0001)", "family": "junctions of wurtzite nitrides and oxides", "design": {"substrate": "AlN", "face": "0001", "first": "Al0.625Ga0.375N", "second": "Al0.75Ga0.25N"}, "junction": "Al₀.₆₂₅Ga₀.₃₇₅N/Al₀.₇₅Ga₀.₂₅N on AlN(0001)", "substrate": "AlN", "face": "0001", "method": "VASP. Each layer is strained to the substrate's lattice and relaxed in r²SCAN+rVV10. Its band edges are HSE06's, plus the shift that spin–orbit coupling gives the valence edge in r²SCAN. A superlattice of the two, relaxed in r²SCAN, lines them up. An alloy's conduction edge is the centre of its lowest unfolded valley.", "check_against_measurements": {"summary": "Against ten measured wurtzite junctions, all with GaN or ZnO as one side, changes in the barrier for holes were worse than predicting none. That comes from ScAlN on GaN, which missed a second-hand value (Jin et al., 2020, as quoted by Lonergan et al., 2026) by 0.79 eV. Our DFT code gives the same barrier within 0.01, and the cause is unchecked. Scandium was left out of these rules after that was seen. The other nine missed by 0.07 on average, where their measured barriers average only 0.11 and none is over 0.25, so they miss the bar too. Of four barriers for electrons, two came out at about half the measured value, and one at over twice it. Larger barriers are unchecked, and the gaps weren't scored.", "properties": {"barrier for electrons": {"bar": "missed, with only four measured junctions against the six needed, which were 0.18 eV off on barriers that average 0.33", "least_change_taken_as_resolved": "0.35 eV"}, "barrier for holes": {"bar": "missed, with an error in a change of 0.25 eV, or 0.09 without one junction with scandium, where predicting no change has 0.17 and the bar is half of that", "least_change_taken_as_resolved": "0.35 eV"}}, "failed": {"barrier for holes, counting one junction with scandium, which was then left out of the family": "an error in a change of 0.25 eV, against a bar of 0.09 and 0.17 for predicting no change"}}, "limits": "The atoms are at rest and the interfaces abrupt. Each layer is taken as coherent and uniform, whether or not it could be grown so. This method's gaps are mostly too small, by up to about 0.3 eV in cubic III–V compounds, 0.5 in cubic II–VI ones and 0.9 in ZnO, so it can close a narrow gap that is really open. On this polar face the layers' polarisation gives them fields. The barriers are the steps at the interfaces, without those. An alloy's small cell can split its top valence bands without any strain, which lifts its valence edge. The small cell also mixes the valleys, so the conduction edge can lie 0.3 eV above the cell's lowest level, and is then uncertain by about 0.1. The line-up is the mean over two cuts of the alloy's cell, of which the first is shown.", "definition": "A barrier is the step in energy that a carrier meets in passing from the first layer into the second, as the mean of the superlattice's two interfaces. For electrons it is the second layer's conduction edge less the first's, and for holes the first layer's valence edge less the second's.", "barriers_eV": {"HSE06": {"electrons": 0.196, "holes": 0.157}, "HSE06 with spin–orbit coupling": {"electrons": 0.196, "holes": 0.153}}, "alignment_as_calculated": "of type I, with both carriers in the first layer, though its smaller barrier is near enough to zero for the method's error to change the type", "fields_along_0001_in_the_superlattices_layers_MV_per_cm": [-1.0, 0.8], "first_layer": {"material": "Al0.625Ga0.375N", "cell": "one special quasirandom structure of 32 atoms", "unstrained_a_by_Vegards_law_A": 3.132, "mean_strain_in_plane_percent": -0.96, "strain_along_growth_axis_percent": 0.65, "mean_tensile_stress_in_plane_GPa": -4.4, "mean_bond_lengths_A": {"Al–N": 1.884, "Ga–N": 1.933}, "band_gap_eV": {"HSE06": 4.692, "HSE06 with spin–orbit coupling": 4.692}, "HSE06_valleys_above_conduction_edge_eV": {"Γ": [0.0], "U": [1.19, 1.21, 1.19], "K": [1.5], "M": [2.11, 2.19, 2.11]}, "r2SCAN_splitting_of_top_two_valence_bands_by_strain_and_the_cells_low_symmetry_eV": 0.086, "structure_before_relaxing": {"cell_A": [[6.204, 0.0, 0.0], [-3.102, 5.373, 0.0], [0.0, 0.0, 10.156]], "symbols": ["Al", "N", "Al", "N", "Al", "N", "Ga", "N", "Al", "N", "Ga", "N", "Ga", "N", "Al", "N", "Al", "N", "Al", "N", "Al", "N", "Ga", "N", "Al", "N", "Ga", "N", "Ga", "N", "Al", "N"], "positions_A": [[-0.0, 1.791, 1.27], [-0.0, 1.791, 3.174], [1.551, 0.895, 3.809], [1.551, 0.895, 0.635], [-0.0, 1.791, 6.348], [-0.0, 1.791, 8.252], [1.551, 0.895, 8.887], [1.551, 0.895, 5.713], [-1.551, 4.477, 1.27], [-1.551, 4.477, 3.174], [-0.0, 3.582, 3.809], [-0.0, 3.582, 0.635], [-1.551, 4.477, 6.348], [-1.551, 4.477, 8.252], [-0.0, 3.582, 8.887], [-0.0, 3.582, 5.713], [3.102, 1.791, 1.27], [3.102, 1.791, 3.174], [4.653, 0.895, 3.809], [4.653, 0.895, 0.635], [3.102, 1.791, 6.348], [3.102, 1.791, 8.252], [4.653, 0.895, 8.887], [4.653, 0.895, 5.713], [1.551, 4.477, 1.27], [1.551, 4.477, 3.174], [3.102, 3.582, 3.809], [3.102, 3.582, 0.635], [1.551, 4.477, 6.348], [1.551, 4.477, 8.252], [3.102, 3.582, 8.887], [3.102, 3.582, 5.713]]}, "structure_after_relaxing": {"cell_A": [[6.204, 0.0, 0.0], [-3.102, 5.373, 0.0], [0.0, 0.0, 10.164]], "symbols": ["Al", "N", "Al", "N", "Al", "N", "Ga", "N", "Al", "N", "Ga", "N", "Ga", "N", "Al", "N", "Al", "N", "Al", "N", "Al", "N", "Ga", "N", "Al", "N", "Ga", "N", "Ga", "N", "Al", "N"], "positions_A": [[0.0, 1.791, 1.277], [0.0, 1.751, 3.165], [1.551, 0.898, 3.792], [1.551, 0.901, 0.69], [-0.0, 1.784, 6.332], [-0.0, 1.829, 8.224], [1.551, 0.906, 8.906], [1.551, 0.931, 5.697], [-1.551, 4.474, 1.25], [-1.551, 4.517, 3.137], [-0.0, 3.582, 3.792], [0.0, 3.573, 0.646], [-1.551, 4.483, 6.366], [-1.551, 4.441, 8.319], [0.0, 3.573, 8.91], [0.0, 3.547, 5.73], [3.102, 1.791, 1.277], [3.102, 1.751, 3.165], [4.653, 0.898, 3.792], [4.653, 0.901, 0.69], [3.102, 1.784, 6.332], [3.102, 1.829, 8.224], [4.653, 0.906, 8.906], [4.653, 0.931, 5.697], [1.551, 4.474, 1.25], [1.551, 4.517, 3.137], [3.102, 3.582, 3.792], [3.102, 3.573, 0.646], [1.551, 4.483, 6.366], [1.551, 4.441, 8.319], [3.102, 3.573, 8.91], [3.102, 3.547, 5.73]]}}, "second_layer": {"material": "Al0.75Ga0.25N", "cell": "one special quasirandom structure of 32 atoms", "unstrained_a_by_Vegards_law_A": 3.122, "mean_strain_in_plane_percent": -0.64, "strain_along_growth_axis_percent": 0.47, "mean_tensile_stress_in_plane_GPa": -2.9, "mean_bond_lengths_A": {"Al–N": 1.885, "Ga–N": 1.936}, "band_gap_eV": {"HSE06": 5.045, "HSE06 with spin–orbit coupling": 5.042}, "HSE06_valleys_above_conduction_edge_eV": {"Γ": [0.0], "U": [1.04, 1.05, 1.03], "K": [1.27], "M": [1.9, 1.92, 1.9]}, "r2SCAN_splitting_of_top_two_valence_bands_by_strain_and_the_cells_low_symmetry_eV": 0.013, "structure_before_relaxing": {"cell_A": [[6.204, 0.0, 0.0], [-3.102, 5.373, 0.0], [0.0, 0.0, 10.085]], "symbols": ["Al", "N", "Al", "N", "Al", "N", "Ga", "N", "Al", "N", "Ga", "N", "Al", "N", "Al", "N", "Al", "N", "Al", "N", "Al", "N", "Ga", "N", "Al", "N", "Al", "N", "Ga", "N", "Al", "N"], "positions_A": [[-0.0, 1.791, 1.261], [-0.0, 1.791, 3.152], [1.551, 0.895, 3.782], [1.551, 0.895, 0.63], [-0.0, 1.791, 6.303], [-0.0, 1.791, 8.194], [1.551, 0.895, 8.824], [1.551, 0.895, 5.673], [-1.551, 4.477, 1.261], [-1.551, 4.477, 3.152], [-0.0, 3.582, 3.782], [-0.0, 3.582, 0.63], [-1.551, 4.477, 6.303], [-1.551, 4.477, 8.194], [-0.0, 3.582, 8.824], [-0.0, 3.582, 5.673], [3.102, 1.791, 1.261], [3.102, 1.791, 3.152], [4.653, 0.895, 3.782], [4.653, 0.895, 0.63], [3.102, 1.791, 6.303], [3.102, 1.791, 8.194], [4.653, 0.895, 8.824], [4.653, 0.895, 5.673], [1.551, 4.477, 1.261], [1.551, 4.477, 3.152], [3.102, 3.582, 3.782], [3.102, 3.582, 0.63], [1.551, 4.477, 6.303], [1.551, 4.477, 8.194], [3.102, 3.582, 8.824], [3.102, 3.582, 5.673]]}, "structure_after_relaxing": {"cell_A": [[6.204, 0.0, 0.0], [-3.102, 5.373, 0.0], [0.0, 0.0, 10.094]], "symbols": ["Al", "N", "Al", "N", "Al", "N", "Ga", "N", "Al", "N", "Ga", "N", "Al", "N", "Al", "N", "Al", "N", "Al", "N", "Al", "N", "Ga", "N", "Al", "N", "Al", "N", "Ga", "N", "Al", "N"], "positions_A": [[0.001, 1.794, 1.264], [0.003, 1.752, 3.15], [1.551, 0.893, 3.774], [1.554, 0.898, 0.689], [0.001, 1.785, 6.287], [-0.001, 1.828, 8.176], [1.553, 0.898, 8.829], [1.551, 0.891, 5.681], [-1.554, 4.474, 1.252], [-1.586, 4.497, 3.14], [-0.002, 3.583, 3.773], [-0.003, 3.579, 0.644], [-1.557, 4.478, 6.299], [-1.554, 4.439, 8.198], [-0.007, 3.58, 8.833], [-0.033, 3.565, 5.714], [3.1, 1.797, 1.276], [3.099, 1.792, 3.172], [4.653, 0.896, 3.762], [4.65, 0.9, 0.701], [3.102, 1.793, 6.272], [3.102, 1.832, 8.163], [4.65, 0.906, 8.843], [4.654, 0.93, 5.659], [1.553, 4.471, 1.249], [1.585, 4.493, 3.144], [3.104, 3.582, 3.765], [3.105, 3.576, 0.64], [1.559, 4.478, 6.307], [1.553, 4.441, 8.259], [3.108, 3.578, 8.835], [3.137, 3.566, 5.654]]}}, "superlattice_before_relaxing": {"cell_A": [[6.204, 0.0, 0.0], [-3.102, 5.373, 0.0], [0.0, 0.0, 30.387]], "symbols": ["Al", "N", "Al", "N", "Al", "N", "Ga", "N", "Al", "N", "Ga", "N", "Ga", "N", "Al", "N", "Al", "N", "Al", "N", "Al", "N", "Ga", "N", "Al", "N", "Ga", "N", "Ga", "N", "Al", "N", "Al", "N", "Al", "N", "Al", "N", "Ga", "N", "Al", "N", "Al", "N", "Al", "N", "Ga", "N", "Al", "N", "Al", "N", "Al", "N", "Ga", "N", "Al", "N", "Ga", "N", "Al", "N", "Al", "N", "Al", "N", "Al", "N", "Al", "N", "Ga", "N", "Al", "N", "Al", "N", "Ga", "N", "Al", "N", "Al", "N", "Al", "N", "Al", "N", "Ga", "N", "Al", "N", "Al", "N", "Al", "N", "Al", "N"], "positions_A": [[0.0, 1.791, 1.277], [0.0, 1.751, 3.165], [1.551, 0.898, 3.792], [1.551, 0.901, 0.69], [0.0, 1.784, 6.332], [0.0, 1.829, 8.224], [1.551, 0.906, 8.906], [1.551, 0.931, 5.697], [-1.551, 4.474, 1.25], [-1.551, 4.517, 3.137], [-0.0, 3.582, 3.792], [0.0, 3.573, 0.646], [-1.551, 4.483, 6.366], [-1.551, 4.441, 8.319], [0.0, 3.573, 8.91], [0.0, 3.547, 5.73], [3.102, 1.791, 1.277], [3.102, 1.751, 3.165], [4.653, 0.898, 3.792], [4.653, 0.901, 0.69], [3.102, 1.784, 6.332], [3.102, 1.829, 8.224], [4.653, 0.906, 8.906], [4.653, 0.931, 5.697], [1.551, 4.474, 1.25], [1.551, 4.517, 3.137], [3.102, 3.582, 3.792], [3.102, 3.573, 0.646], [1.551, 4.483, 6.366], [1.551, 4.441, 8.319], [3.102, 3.573, 8.91], [3.102, 3.547, 5.73], [0.0, 1.791, 11.441], [0.0, 1.751, 13.329], [1.551, 0.898, 13.956], [1.551, 0.901, 10.854], [-1.551, 4.474, 11.414], [-1.551, 4.517, 13.301], [-0.0, 3.582, 13.956], [0.0, 3.573, 10.81], [3.102, 1.791, 11.441], [3.102, 1.751, 13.329], [4.653, 0.898, 13.956], [4.653, 0.901, 10.854], [1.551, 4.474, 11.414], [1.551, 4.517, 13.301], [3.102, 3.582, 13.956], [3.102, 3.573, 10.81], [0.001, 1.794, 16.511], [0.003, 1.752, 18.397], [1.551, 0.893, 19.02], [1.554, 0.898, 15.935], [0.001, 1.785, 21.533], [-0.001, 1.828, 23.422], [1.553, 0.898, 24.075], [1.551, 0.891, 20.927], [-1.554, 4.474, 16.498], [-1.586, 4.497, 18.386], [-0.002, 3.583, 19.019], [-0.003, 3.579, 15.891], [-1.557, 4.478, 21.545], [-1.554, 4.439, 23.445], [-0.007, 3.58, 24.079], [-0.033, 3.565, 20.96], [3.1, 1.797, 16.522], [3.099, 1.792, 18.418], [4.653, 0.896, 19.009], [4.65, 0.9, 15.947], [3.102, 1.793, 21.518], [3.102, 1.832, 23.41], [4.65, 0.906, 24.089], [4.654, 0.93, 20.905], [1.553, 4.471, 16.495], [1.585, 4.493, 18.39], [3.104, 3.582, 19.012], [3.105, 3.576, 15.886], [1.559, 4.478, 21.554], [1.553, 4.441, 23.505], [3.108, 3.578, 24.081], [3.137, 3.566, 20.901], [0.001, 1.794, 26.604], [0.003, 1.752, 28.49], [1.551, 0.893, 29.114], [1.554, 0.898, 26.029], [-1.554, 4.474, 26.591], [-1.586, 4.497, 28.479], [-0.002, 3.583, 29.112], [-0.003, 3.579, 25.984], [3.1, 1.797, 26.615], [3.099, 1.792, 28.512], [4.653, 0.896, 29.102], [4.65, 0.9, 26.04], [1.553, 4.471, 26.588], [1.585, 4.493, 28.484], [3.104, 3.582, 29.105], [3.105, 3.576, 25.98]]}, "superlattice_after_relaxing": {"cell_A": [[6.204, 0.0, 0.0], [-3.102, 5.373, 0.0], [0.0, 0.0, 30.387]], "symbols": ["Al", "N", "Al", "N", "Al", "N", "Ga", "N", "Al", "N", "Ga", "N", "Ga", "N", "Al", "N", "Al", "N", "Al", "N", "Al", "N", "Ga", "N", "Al", "N", "Ga", "N", "Ga", "N", "Al", "N", "Al", "N", "Al", "N", "Al", "N", "Ga", "N", "Al", "N", "Al", "N", "Al", "N", "Ga", "N", "Al", "N", "Al", "N", "Al", "N", "Ga", "N", "Al", "N", "Ga", "N", "Al", "N", "Al", "N", "Al", "N", "Al", "N", "Al", "N", "Ga", "N", "Al", "N", "Al", "N", "Ga", "N", "Al", "N", "Al", "N", "Al", "N", "Al", "N", "Ga", "N", "Al", "N", "Al", "N", "Al", "N", "Al", "N"], "positions_A": [[-0.0, 1.777, 1.254], [-0.0, 1.746, 3.151], [1.552, 0.901, 3.785], [1.55, 0.896, 0.629], [-0.0, 1.786, 6.328], [0.0, 1.83, 8.225], [1.551, 0.906, 8.908], [1.552, 0.933, 5.694], [-1.558, 4.486, 1.25], [-1.554, 4.523, 3.136], [-0.0, 3.581, 3.774], [-0.0, 3.58, 0.704], [-1.551, 4.483, 6.36], [-1.551, 4.441, 8.32], [0.0, 3.574, 8.912], [-0.0, 3.547, 5.722], [3.102, 1.785, 1.241], [3.102, 1.749, 3.143], [4.652, 0.901, 3.786], [4.654, 0.895, 0.627], [3.102, 1.786, 6.33], [3.102, 1.83, 8.226], [4.653, 0.906, 8.908], [4.652, 0.933, 5.694], [1.557, 4.486, 1.25], [1.554, 4.523, 3.137], [3.102, 3.579, 3.781], [3.102, 3.581, 0.642], [1.55, 4.483, 6.36], [1.551, 4.441, 8.32], [3.102, 3.574, 8.911], [3.102, 3.546, 5.726], [-0.0, 1.793, 11.45], [-0.0, 1.754, 13.346], [1.552, 0.895, 13.963], [1.551, 0.901, 10.864], [-1.551, 4.472, 11.42], [-1.55, 4.514, 13.312], [0.0, 3.584, 13.98], [0.0, 3.573, 10.816], [3.102, 1.793, 11.448], [3.103, 1.753, 13.342], [4.652, 0.895, 13.964], [4.654, 0.901, 10.864], [1.551, 4.473, 11.42], [1.551, 4.515, 13.312], [3.102, 3.582, 13.975], [3.102, 3.573, 10.816], [0.001, 1.778, 16.485], [0.002, 1.744, 18.379], [1.552, 0.894, 19.018], [1.553, 0.894, 15.865], [0.001, 1.786, 21.534], [-0.0, 1.828, 23.425], [1.553, 0.897, 24.082], [1.551, 0.893, 20.926], [-1.554, 4.487, 16.499], [-1.585, 4.503, 18.385], [-0.002, 3.579, 19.009], [0.001, 3.583, 15.937], [-1.557, 4.477, 21.541], [-1.554, 4.439, 23.445], [-0.008, 3.58, 24.085], [-0.033, 3.563, 20.955], [3.101, 1.781, 16.494], [3.1, 1.785, 18.4], [4.653, 0.898, 19.009], [4.651, 0.893, 15.869], [3.102, 1.794, 21.52], [3.101, 1.832, 23.413], [4.65, 0.905, 24.093], [4.654, 0.932, 20.905], [1.554, 4.486, 16.503], [1.585, 4.5, 18.393], [3.105, 3.579, 18.999], [3.102, 3.58, 15.929], [1.559, 4.477, 21.551], [1.553, 4.44, 23.507], [3.108, 3.578, 24.087], [3.137, 3.564, 20.894], [0.0, 1.795, 26.615], [0.0, 1.754, 28.502], [1.551, 0.895, 29.12], [1.553, 0.897, 26.04], [-1.554, 4.472, 26.606], [-1.586, 4.494, 28.498], [0.0, 3.582, 29.14], [-0.004, 3.58, 25.992], [3.101, 1.798, 26.626], [3.101, 1.794, 28.524], [4.652, 0.895, 29.117], [4.65, 0.9, 26.047], [1.553, 4.471, 26.598], [1.585, 4.493, 28.494], [3.101, 3.581, 29.129], [3.105, 3.576, 25.987]]}, "run_times": ["r²SCAN+rVV10 relaxation of a strained layer in VASP, 2 runs (32 atoms): 875 to 926 s each on 16 vCPUs (AMD EPYC, Intel Xeon).", "r²SCAN and HSE06 levels of a strained layer in VASP, 2 runs (32 atoms): 957 to 1,803 s each on 16 vCPUs (AMD EPYC, Intel Xeon).", "r²SCAN levels of a strained layer, without and with spin–orbit coupling, in VASP, 2 runs (32 atoms): 460 to 700 s each on 16 vCPUs (AMD EPYC, Intel Xeon).", "r²SCAN relaxation of the superlattice in VASP, 2 runs (96 atoms): 714 to 723 s each on 60 vCPUs (AMD EPYC, Intel Xeon)."]}